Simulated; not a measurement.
{"formula": "Ca3ZnO4", "space_group": "Pmn2_1", "property": "large polarons", "method": {"name": "r²SCAN, by Fröhlich's model and Feynman's solution of it, from the band masses, the Born charges and the vibrations at Γ", "program": "dft", "known_error": "In our tests on six simple semiconductors and halides, the electrons' coupling lay within 20% of the value that follows from measurements in five (listed by Devreese, arXiv:cond-mat/0004497) and was half of it in CuCl (whose measured phonon we took from memory), and holes, edges of d or f bands and compounds of Pb, Bi or Po weren't tested."}, "notes": ["Masses are in electron masses, at the polar phonons' energy from each band edge, and α is the Fröhlich coupling. The model leaves out short-range forces, which can trap a carrier whatever its α.", "Here k is in the reciprocal vectors of the cell that is given.", "The remaining notes are on the crystal's structure and ground state.", "The gap in r²SCAN is typically 20 to 30% too narrow, by our tests."], "caution": "Some of these results are doubtful; see the notes after them.", "values": {"electron_frohlich_coupling": 1.81, "electron_polaron_binding_meV": 122, "electron_polaron_mass_m_e": 0.6, "hole_frohlich_coupling": 5.48, "hole_polaron_binding_meV": 396, "hole_polaron_mass_m_e": null, "mean_longitudinal_polar_phonon_meV": 66}, "structure": {"cell": {"a": 7.629, "b": 6.614, "c": 4.788}, "sites": [["Ca", "2a", 0, 0.145, 0], ["Ca", "4b", 0.2483, 0.3285, 0.5002], ["Zn", "2a", 0, 0.8238, 0.4704], ["O", "2a", 0, 0.1318, 0.5076], ["O", "2a", 0, 0.819, 0.0384], ["O", "4b", 0.2354, 0.6782, 0.5083]], "relaxed_in": "r²SCAN", "starting_structure": "a calculated one from the Alexandria database"}, "ground_state": {"method": "r²SCAN", "program": "dft", "energy_above_hull_meV_per_atom": 122, "magnetic_order": "none"}, "notes_on_the_results": {"notes": ["ε∞ is 3.37 and ε₀ is 9.83, and 1/ε∞ − 1/ε₀, as a mean over directions, is 0.191. The longitudinal polar modes that screen most lie between 57 and 75 meV.", "Electrons, at Γ: the conductivity mass is 0.42, and α uses ⟨√m⟩² = 0.43. Summed over the polar modes, α is 1.81, and with a mean phonon of 65 meV the length √(ħ/2mω) is 11.7 Å. The polaron is bound by 122 meV, and its mass is 0.60.", "Holes, at the zone-boundary point k = (0.5, 0.5, 0.5): the conductivity mass is 2.3, and α uses ⟨√m⟩² = 4.4, over 2 bands. Summed over the polar modes, α is 5.48, and with a mean phonon of 67 meV the length √(ħ/2mω) is 3.6 Å. The polaron is bound by 396 meV, and its mass is 290. With the band's anisotropy, the coupling is taken to add to the polaron's mass as α = 10.26 would in a round band. The bands' mixing, which is left out, would make the polaron heavier. By direction and band, the masses run from about 0.76 to 63 or more, so one mass stands for them only roughly. The polaron's mass counts as no value, since at so strong a coupling it rises steeply with any error in α, and the carrier may trap itself.", "The remaining notes are on the crystal's structure and ground state.", "Another structure of this formula, one built by analogy with a form of Ca₃CdO₄, in space group Cmmm, lies 36 meV per atom below the crystal."]}, "run_times": {"this_property": ["r²SCAN DFPT Γ-point phonons, permittivity and Born charges with their ground state (16 atoms, 54 k-points, further k-points of its own for the field's response): 62 s on 16 vCPUs (Intel Xeon).", "r²SCAN single point with band energies, 2 runs (16 atoms, 54 k-points, bands at 56 k-points): 14 to 18 s each on 16 vCPUs (Intel Xeon).", "Together these used 25 vCPU-minutes."]}}